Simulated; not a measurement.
{"fragment": "SiHI3", "formula": "SiHI3", "covered_by": "Si*, 16 in the cell, or 15.3 a nm²", "face": "δ-Ni₂Si(100)", "about": "Part of a network of reactions for the thermal atomic layer deposition of Ni2Si on itself. The slab was cut from the crystal at rev-vdW-DF2's lattice (a = 5.016, b = 3.715, c = 7.040 Å), and is 6.9 Å thick, with its lowest 44% of atoms held and Ni outermost. In rev-vdW-DF2 it had the lowest surface energy, by only 1 to 3%, of 57 endings of 9 low-index faces that aren't polar, each in its smallest cell, at chemical potentials midway between those of the film's equilibria with its two neighbouring solids. In rev-vdW-DF2's tests of this slab with Cl, CO and an adatom, a finer k-mesh than the energies' moved an energy of adsorption by up to 0.007 eV (0.5%), a wider cell (where the site was the same) by 0.009 eV (0.7%), and more held layers by 0.07 eV (5.0%), where the percentages are of those energies' mean size. The film is taken to be this form of the crystal, though it may grow in another, or be amorphous.", "method": "Plane-wave PAW DFT in our DFT code. rev-vdW-DF2 made the structures and vibrations, from starts that learned potentials proposed, and r²SCAN+rVV10, optB88-vdW and RPBE are single points on those structures. optB88-vdW is close kin to rev-vdW-DF2, so their agreement shows little. RPBE has no dispersion, so it binds large fragments too weakly, to the slab and to each other. A star marks what is adsorbed. Energies are electronic, with no zero-point energy unless they say so. PET-MAD ran with D3 dispersion. The slab is Ni48Si24, with its lowest 32 atoms held, in a cell of 1.05 nm² by 27.5 Å, with a dipole correction. Its k-mesh is 2×2 shifted for structures and 3×3 for energies, which are extrapolated from a Gaussian smearing of 0.2 eV. Each energy had a search for lower electronic states. rev-vdW-DF2's also tested for a magnet, and the other methods have spin only where it found one. In a bond or a structure the slab's atoms are marked (s) and the layer's (l), and z is from the slab's highest atom under the layer alone. Atoms count as bonded within 1.22 times the sum of their covalent radii plus 0.1 Å, and hollows of different stacking aren't told apart. Wavenumbers are with the slab held still, so by the reduced mass the stretch of a bond to one of its atoms is too low, by up to about half where that atom is much the lighter. The layer is held still too, so the stretch of a heavy atom's bond to one of its light atoms can be several times too low. The layer serves as the surface. Its atoms stay near their places in the lowest arrangement found in which all touch the slab, and none of the slab's moves by over about 1.8 Å. Each energy is taken against that layer alone. Whatever the equation names is added to the whole layer. Whether such a layer would form, or last at a process's temperature, isn't tested here.", "the_layer_alone_in_rev-vdW-DF2": {"copies_by_their_bonds": {"Si to 3 Ni and 2 Si": 5, "Si to 1 Ni": 4, "Si to 2 Ni": 3, "Si to 2 Ni and 1 Si": 2, "Si to 3 Ni and 3 Si": 1, "Si to 3 Ni": 1}, "contacts_of_bonding_length_between_copies": {"Si–Si": 23}}, "known_errors": ["Against 9 binding energies of H, O and small molecules on Ru, Rh and Ir, derived from measurements, the mean absolute error was 0.33 eV (29% of the mean size) in rev-vdW-DF2, 0.49 (43%) in r²SCAN+rVV10, 0.33 (29%) in optB88-vdW and 0.29 (25%) in RPBE. In rev-vdW-DF2, all of them were too strong. RPBE's error is mostly that of NH₃ and two alkanes, which it binds too weakly or not at all. In rev-vdW-DF2, 7 differences between them of over 0.2 eV (0.61 on average) were 25% off, and 100% had the right sign. So rev-vdW-DF2 missed our pass mark (0.2 eV and 25%, with differences under 50% off and 85% right in sign). Trends between faces are barely tested. No measured case had a halogen, a precursor or a large ligand, or was on Mo or a compound.", "That check is of clean faces. Among spectators only two values were checked, water's binding among O on Ru and CO's barrier to burning among O on Rh (with 0.44 of a layer, against the measured 0.5), and the mean absolute error was 0.18 eV (20% of the mean size) in rev-vdW-DF2, 0.33 (37%) in r²SCAN+rVV10, 0.18 (21%) in optB88-vdW and 0.27 (30%) in RPBE. These are too few for a pass.", "A lower arrangement may exist. A fragment that is no step's reactant has seldom had such a start.", "Of 161 random states and tops on covered faces, a search twice as long from another seed found one lower by over 0.1 eV for 29 (18%), by 1.12 eV at most, and only a higher one for 25. It found one for 1 of the 2 that had none.", "In 14 random cases with no spin in the narrower cells, VASP's r²SCAN+rVV10 gave the saddles' heights over their two ends within 0.008 eV of this program's on average (1.0% of their mean size), and 0.04 eV at worst."], "search": "The learned potential PET-MAD relaxed 112 starts, and then 64 changes to the lowest. The starts brought the free molecule down onto the layer, so a lower form may lie behind a barrier. Another learned potential relaxed the lowest again, with more starts. DFT relaxed 5 of the proposed structures.", "reaction": "SiHI3(g) → SiHI3*", "its_energy_eV": {"covered": {"rev-vdW-DF2": -0.77, "r²SCAN+rVV10": -0.74, "optB88-vdW": -0.91, "RPBE": 0.37, "range": "1.28 eV, 184% of their mean size (0.17 eV without RPBE)", "signs": "differ, but only by RPBE's"}, "clean": {"rev-vdW-DF2": -2.43, "r²SCAN+rVV10": -2.61, "optB88-vdW": -2.33, "RPBE": -1.1}}, "rise_from_the_clean_face_eV": {"rev-vdW-DF2": 1.66, "r²SCAN+rVV10": 1.87, "optB88-vdW": 1.42, "RPBE": 1.46, "range": "0.45 eV, 28% of their mean size (0.45 eV without RPBE)", "signs": "agree"}, "in_rev-vdW-DF2": {"bonded": "no bond to the slab", "bonded_on_the_clean_face": "I to 2 Ni; Si to 1 Ni; H to 1 Ni; I to 1 Ni", "bonds_to_the_slab_Å": "none, and the nearest contact is 3.58 Å", "own_bonds_Å": {"I1–Si2": 2.45, "Si2–H3": 1.49, "Si2–I4": 2.47, "Si2–I5": 2.47}, "bader_charge_e": 0.01, "bader_charges_e": {"I1": -0.46, "Si2": 1.93, "H3": -0.6, "I4": -0.44, "I5": -0.43}, "work_function_eV": {"the_layer_alone": 4.84, "with_it": 4.46}, "wavenumbers_cm-1": "11 16 21 26 29 31 66 71 110 263 357 374 671 690 2173", "structure_Å": "I1 0.00 0.00 5.96; Si2 1.99 1.40 5.66; H3 2.51 1.76 7.01; I4 3.78 0.20 4.45; I5 1.48 3.49 4.46"}, "notes": ["SiHI3* is bound differently on the clean face (I to 2 Ni; Si to 1 Ni; H to 1 Ni; I to 1 Ni), so the two faces' values are of unlike states."], "doubts": ["Some of these results are doubtful; see the notes after them."], "notes_on_the_results": {"doubts": ["In rev-vdW-DF2 1 of 2 starts of SiHI3* on the clean face didn't stay as they were. The lowest of those became SiI3* + H*, 0.24 eV below the given state, which may be short-lived.", "On PET-MAD 43 of 112 starts of SiHI3* on the clean face broke up, so it may split as it lands. Its state is only the lowest that stayed whole."]}, "run_times": ["a search for a fragment's layers with the learned potential PET-MAD (97 atoms): 3,870 s on 16 vCPUs (AMD EPYC).", "anneals by molecular dynamics, and relaxations with a learned potential, and not DFT (88 atoms): 92 s on one shared H100.", "relaxations with a learned potential, and not DFT, 2 runs (88 to 93 atoms): 1 to 22 s each on one shared H100.", "rev-vdW-DF2 relaxation of a slab in our DFT code, 9 runs (88 to 93 atoms): 44 to 309 s each on 16 vCPUs (AMD EPYC, Intel Xeon).", "rev-vdW-DF2 single point on a slab in our DFT code, with a search for lower electronic states, 4 runs (88 to 93 atoms): 26 to 402 s each on 16 vCPUs (AMD EPYC).", "a search for a fragment's poses with the learned potential PET-MAD (93 atoms): 543 s on 16 vCPUs (Intel Xeon).", "r²SCAN+rVV10 single point on a slab in our DFT code, with a search for lower electronic states, 2 runs (88 to 93 atoms): 171 to 854 s each on 16 vCPUs (AMD EPYC, Intel Xeon).", "optB88-vdW single point on a slab in our DFT code, with a search for lower electronic states, 2 runs (88 to 93 atoms): 57 to 98 s each on 16 vCPUs (AMD EPYC, Intel Xeon).", "RPBE single point on a slab in our DFT code, with a search for lower electronic states, 2 runs (88 to 93 atoms): 59 to 87 s each on 16 vCPUs (Intel Xeon).", "rev-vdW-DF2 force constants of an adsorbate by finite differences in our DFT code (93 atoms): 583 s on 16 vCPUs (Intel Xeon)."]}